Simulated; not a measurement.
{"formula": "BaHf(PO4)2", "space_group": "P-3m1", "property": "electric field gradients and quadrupole couplings", "method": {"name": "r²SCAN", "program": "dft", "known_error": "In our tests on 74 crystals, 83 quadrupole couplings of various elements lay typically 10% from the measured ones, and within 25% four times in five, though small ones can be far off."}, "notes": ["The gradients are for atoms at rest. Vzz is the tensor's principal value of largest size. A coupling is the size of eQVzz/h, for the isotope's tabulated quadrupole moment Q (Stone, IAEA, INDC(NDS)-0833, 2021). A site's number counts its element's sites in the structure's order.", "Spin–orbit coupling is left out, which can move the gradients at and beside Hf. In our tests it moved some heavy elements' by next to nothing, and Bi's in Bi₂Se₃ by over half.", "The remaining notes are on the crystal's structure and ground state.", "The gap in r²SCAN is typically 20 to 30% too narrow, by our tests."], "structure": {"cell": {"a": 5.263, "c": 7.517}, "sites": [["Ba", "1a", 0, 0, 0], ["Hf", "1b", 0, 0, 0.5], ["P", "2d", "1/3", "2/3", 0.256], ["O", "2d", "1/3", "2/3", 0.0559], ["O", "6i", 0.1752, 0.8248, 0.3292]], "relaxed_in": "r²SCAN", "starting_structure": "a calculated one from the Materials Cloud three-dimensional crystals database, as copied in the data set Massive Atomic Diversity"}, "values": {"sites": {"Ba": {"Vzz_1e21_V_per_m2": -1.61, "asymmetry": 0.0, "isotope": "137Ba", "quadrupole_coupling_size_MHz": 9.17, "highest_NQR_line_MHz": 4.59}, "Hf": {"Vzz_1e21_V_per_m2": -9.35, "asymmetry": 0.0, "isotope": "177Hf", "quadrupole_coupling_size_MHz": 761, "highest_NQR_line_MHz": 163}, "P": {"Vzz_1e21_V_per_m2": -3.48, "asymmetry": 0.0}, "O1": {"Vzz_1e21_V_per_m2": 7.44, "asymmetry": 0.0, "Vzz_axis": "along c (towards a neighbouring P)", "isotope": "17O", "quadrupole_coupling_size_MHz": 4.6, "highest_NQR_line_MHz": 1.38}, "O2": {"Vzz_1e21_V_per_m2": 9.11, "asymmetry": 0.15, "Vzz_axis": "towards a neighbouring P", "isotope": "17O", "quadrupole_coupling_size_MHz": 5.64, "highest_NQR_line_MHz": 1.68}}}, "ground_state": {"method": "r²SCAN", "program": "dft", "energy_above_hull_meV_per_atom": 8, "magnetic_order": "none"}, "notes_on_the_results": {"notes": ["By Löwdin's projections, O1's p orbital along the axis of Vzz holds 1.57 electrons, and the two across it 1.75 each on average; O2's p orbital along the axis of Vzz holds 1.55 electrons, and the two across it 1.77 each on average. These counts move charge from anions to cations, so they compare only between sites with like neighbours, and to about 0.03 electron. In our tests such counts followed large changes of a gradient, but not always those of about 10%.", "The remaining notes are on the crystal's structure and ground state.", "The crystal lies 8 meV per atom above another structure of this formula, one from the Materials Project in space group C2/m."]}, "run_times": {"this_property": ["r²SCAN single point with electric field gradients (12 atoms, 240 k-points): 9 s on 4 vCPUs (AMD EPYC).", "r²SCAN single point (12 atoms, 240 k-points): 11 s on 4 vCPUs (AMD EPYC).", "Together these used 80 vCPU-seconds."]}}